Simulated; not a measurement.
{"subject": "A step of wet etching: the Si–Si bond of SiH₃–SiH₃, attacked in water by HO₂⁻, as an oxidant, with 1 further water molecule", "context": "The cluster is a free molecule that stands for one site of silicon, with no lattice to hold it. The etchant is met in the SC-1 clean. Clusters and etchants are crossed systematically, so this needn't be a workable etch, and one step's rate isn't a film's etch rate.", "cluster_smiles": "[SiH3:1][SiH3:2]", "etchant_smiles": "[O-:3][OH:4]", "numbered_atoms": "1 is the centre, 2 leaves it, and 3 or an atom like it attacks, and parts from 4. Protons on N, O, S and halogens are free to move, so the names are of the starting forms.", "total_charge": -1, "method": {"search": "A learned potential (OrbMol-v2), with a correction for the solvent that we fitted to DFT, searched at random for the complexes, intermediates and saddles, with protons passing directly or by way of the other molecules. It kept only paths on which the named etchant breaks the named bond, though a water may bind the centre too, and which leave the cluster's other bonds whole. So an attack by another of the molecules, on another bond or on a capping group may be faster. Most of that search ran on a quicker network that we taught to copy the potential, which then refined the lowest. All structures are closed shells, so no path by way of radicals, or of the solid's own electrons and holes, was searched.", "structures_and_vibrations": "B3LYP-D4 in PySCF, in a C-PCM continuum of water with SMD's radii (but at least 2 Å for metals), then converged the lowest candidates, followed each saddle downhill to both its ends by relaxations in short steps, and gave the vibrations, by differences of its forces. Its basis is def2-SVP on H to F, and def2-TZVP on heavier atoms without the main groups' f functions, with diffuse functions on N, chalcogens and halogens. Every structure, vibration and energy here is from DFT or beyond. ", "energies": "Final energies are single points by PySCF, in the def2-TZVPD basis with density fitting, in SMD's continuum of water at 25 °C, with SMD18's radii for Br and I and at least 2 Å for each metal. Elements past Kr have def2's scalar-relativistic core potentials, and there is no other relativity, no spin–orbit coupling and no counterpoise correction. The second continuum is C-PCM, with 1.2 times the van der Waals radii (1.32 Å for H, and at least 2.4 Å for metals) and no surface tensions. The values in a vacuum are on the same structures. There most ions with two or more negative charges don't bind their last electrons, which only the basis holds in. CCSD(T) is a composite estimate of its basis limit in a vacuum, with ωB97M-V's solvation energy added: Hartree–Fock in quadruple zeta, MP2's correlation extrapolated from triple and quadruple zeta (both by PySCF), and Psi4's DLPNO-CCSD(T) less its local MP2 in triple zeta, with its normal cut-offs, but for a tight one on pairs and looser ones on triples. The bases are jun-cc-pV(n+d)Z for H, B to F and Al to Cl, cc-pwCVnZ for the d block, and aug-cc-pwCVnZ less its highest diffuse shell for the heavier p block, with core potentials from Cu on. The d block's outer cores and the heavier p block's d shells are correlated, and other cores are frozen. On 14 small reactions of ours, the local approximation was 0.014 eV (0.6% of their mean size) from canonical CCSD(T) on average, and at most 0.04 eV (3%), and bound every complex a little too weakly.", "charges_and_bond_orders": "Charges, Wiberg's bond orders (both in intrinsic atomic orbitals) and frontier levels are ωB97M-V's in SMD. Atoms are numbered by their lines in that point's own structure, and angles are in degrees.", "free_energies": "A free energy adds to each method's energy the zero-point and thermal terms of a rigid rotor and harmonic oscillator, with Grimme's free-rotor entropy for soft modes, at 1 mol/L. Each state is the lowest arrangement that was found for it, with no symmetry number or entropy of conformers, so values are for one bond. Changes of conformer and of hydrogen bonds, the moves of protons away from an intermediate's centre or within the reactants' and products' complexes, and a metal's uptake of water are all taken to be fast.", "barriers_and_rates": "The barrier is the largest rise in free energy along the path, from the separate reactants, their complex, or any intermediate that is reached before that rise's top. B3LYP-D4, with estimated thermal terms, judges which minima off the path are so reached. But where such a minimum seemed deep enough to raise the barrier, and its way in lay within about 30 kJ/mol of that top, ωB97M-V at 25 °C settles it for all methods. Every method's barrier is along the path that is lowest by ωB97M-V, which needn't be its own lowest. Rates are Eyring's, with no tunnelling or recrossing. The continuum is that of pure water at 25 °C at every temperature, which is a rough stand-in for a hot or concentrated bath, and its own entropy is counted in the energy. Bringing molecules together costs a gas's entropy here, so a barrier from the separate reactants probably grows too fast with temperature, by roughly 15 kJ/mol in 100 K, and these rates give no reliable activation energy."}, "known_errors": "These calculations missed their check against measurements, in every method. On 31 measured rates of molecules in water, ωB97M-V's barriers are 13 kJ/mol (17%) off on average, which is over a hundredfold in rate. It orders 49 of 53 clearly different pairs of molecules' rates rightly, but its differences are about as far off as the measured ones are large. Against 19 etch rates of Si, Ge and their compounds, each taken as one site's barrier, it's 27 kJ/mol (30%) off, and orders only 16 of 21 clear pairs rightly, so it doesn't predict selectivities. Its 22 activation energies are 30 kJ/mol (51%) too low on average. No molecule tested an oxidation, fluoride's attack on Si, or any bond of Si or Ge but Si–O, and nothing tested HfO₂, ZrO₂, a low-k film or any III–V compound but AlN. For Si–Si and Si–H bonds, ωB97M-V's barriers are 4 kJ/mol (5%) off on average against five etch rates of silicon, in baths with no oxidant. The continuum alone hydrates a small ion too weakly, so with few waters the separate reactants lie too high, by tens of kJ/mol where there are none, and the levels above them are too low. The barrier can still be much higher, with so little water to carry a proton or hydrate the group that leaves. In our oxidations by peroxides, ωB97M-V is on average 14 kJ/mol (about 12% of the barrier) above CCSD(T) at 100 highest saddles whose O–O is over 1.7 Å, by up to 49, but on average level with it at 292 shorter ones. So a barrier with a long O–O is probably too high, and its choice between two mechanisms with unlike O–O lengths is unreliable. The products' complex is the lowest oxidised form that was found, which may lie further steps beyond the last saddle. In our own tests, three new searches in place of the one, with an earlier and less thorough way of following them up, moved 102 barriers by 4 kJ/mol (6%) on average, 13 of them by over 10, and by at most 26. Converging and vibrating the structures again in a triple-zeta basis on every atom moved 21 smaller cases' barriers by 1.2 kJ/mol (1.4%) on average, and by at most 4. The forces leave out the grid's response. Adding it, on a finer grid, moved 34 structures' free energies by 0.3 kJ/mol on average (0.4% of a typical barrier), and by at most 3.", "separate_reactants": {"about": "The zero of every level is the cluster alone at 1 mol/L, and the etchant together with its waters at 1 mol/L, each in the continuum.", "cluster": {"centre": "Si1", "centre's_charge": 0.39, "centre's_neighbours": [{"atoms": "Si1–Si2", "group": "SiH₃, which leaves", "length_ang": 2.348, "bond_order": 1.01, "charge": 0.39}, {"atoms": "Si1–H3", "group": "H", "length_ang": 1.487, "bond_order": 0.96, "charge": -0.13, "angle_from_the_leaving_atom": 110}, {"atoms": "Si1–H4", "group": "H", "length_ang": 1.487, "bond_order": 0.96, "charge": -0.13, "angle_from_the_leaving_atom": 110}, {"atoms": "Si1–H5", "group": "H", "length_ang": 1.487, "bond_order": 0.96, "charge": -0.13, "angle_from_the_leaving_atom": 110}], "highest_filled_eV": -10.248, "lowest_empty_eV": 1.155}, "etchant_with_its_waters": {"molecules": "HO₂⁻ + H₂O", "highest_filled_eV": -8.452}}, "mechanism": "oxidation in several steps", "lowest_path_found": [{"point": "the reactants' complex", "molecules": "Si₂H₆ + HO₂⁻ + H₂O", "free_energy_at_25_C_kJ_per_mol": {"ωB97M-V": 26.5, "PBE0-D3(BJ)": 29.6, "r²SCAN-D4": 24.8, "LC-ωPBE-D3(BJ)": 31.9, "CCSD(T)": 30.6, "ωB97M-V in C-PCM": 18.3}, "energy_without_thermal_terms_by_ωB97M-V_kJ_per_mol": -21.8, "centre": "Si1", "centre's_charge": 0.41, "centre's_neighbours": [{"atoms": "Si1–Si2", "group": "SiH₃, which leaves", "length_ang": 2.331, "bond_order": 1.01, "charge": 0.41}, {"atoms": "Si1–H6", "group": "H", "length_ang": 1.501, "bond_order": 0.91, "charge": -0.18, "angle_from_the_leaving_atom": 110}, {"atoms": "Si1–H7", "group": "H", "length_ang": 1.485, "bond_order": 0.96, "charge": -0.14, "angle_from_the_leaving_atom": 113}, {"atoms": "Si1–H8", "group": "H", "length_ang": 1.485, "bond_order": 0.96, "charge": -0.14, "angle_from_the_leaving_atom": 113}]}, {"point": "saddle 1", "what": "Between the two ends of its descents, Si2–O4 forms.", "unstable_mode_per_cm": "58i", "that_mode_mostly_changes": ["Si2–O4"], "free_energy_at_25_C_kJ_per_mol": {"ωB97M-V": 25.8, "PBE0-D3(BJ)": 28.3, "r²SCAN-D4": 23.7, "LC-ωPBE-D3(BJ)": 31.1, "CCSD(T)": 29.8, "ωB97M-V in C-PCM": 16.1}, "energy_without_thermal_terms_by_ωB97M-V_kJ_per_mol": -23.8, "note": "By ωB97M-V, with the thermal terms, it lies under a neighbouring minimum, and so is no barrier from that side.", "centre": "Si1", "centre's_charge": 0.39, "centre's_neighbours": [{"atoms": "Si1–Si2", "group": "SiH₃, which leaves", "length_ang": 2.331, "bond_order": 1.0, "charge": 0.43}, {"atoms": "Si1–H6", "group": "H", "length_ang": 1.487, "bond_order": 0.96, "charge": -0.14, "angle_from_the_leaving_atom": 112}, {"atoms": "Si1–H7", "group": "H", "length_ang": 1.497, "bond_order": 0.93, "charge": -0.17, "angle_from_the_leaving_atom": 113}, {"atoms": "Si1–H8", "group": "H", "length_ang": 1.487, "bond_order": 0.96, "charge": -0.14, "angle_from_the_leaving_atom": 111}], "other_changing_bonds": [{"atoms": "Si2–O4", "length_ang": 2.469, "bond_order": 0.12}]}, {"point": "intermediate 1", "what": "an intermediate with the bond whole", "molecules": "Si₂H₇O₂⁻ + H₂O", "free_energy_at_25_C_kJ_per_mol": {"ωB97M-V": 9.8, "PBE0-D3(BJ)": 12.1, "r²SCAN-D4": 6.8, "LC-ωPBE-D3(BJ)": 16.5, "CCSD(T)": 13.1, "ωB97M-V in C-PCM": -5.9}, "energy_without_thermal_terms_by_ωB97M-V_kJ_per_mol": -41.5, "centre": "Si1", "centre's_charge": 0.32, "centre's_neighbours": [{"atoms": "Si1–Si2", "group": "SiH₃(O), which leaves", "length_ang": 2.351, "bond_order": 0.97, "charge": 0.53}, {"atoms": "Si1–H6", "group": "H", "length_ang": 1.493, "bond_order": 0.94, "charge": -0.16, "angle_from_the_leaving_atom": 118}, {"atoms": "Si1–H7", "group": "H", "length_ang": 1.495, "bond_order": 0.96, "charge": -0.15, "angle_from_the_leaving_atom": 111}, {"atoms": "Si1–H8", "group": "H", "length_ang": 1.495, "bond_order": 0.96, "charge": -0.15, "angle_from_the_leaving_atom": 110}]}, {"point": "saddle 2", "what": "Between the two ends of its descents, Si1–O3 forms, Si1–Si2 breaks and O3–O4 breaks.", "unstable_mode_per_cm": "453i", "that_mode_mostly_changes": ["O3–O4", "Si1–O3"], "free_energy_at_25_C_kJ_per_mol": {"ωB97M-V": 37.7, "PBE0-D3(BJ)": 29.8, "r²SCAN-D4": 4.6, "LC-ωPBE-D3(BJ)": 60.9, "CCSD(T)": 30.8, "ωB97M-V in C-PCM": 20.6}, "energy_without_thermal_terms_by_ωB97M-V_kJ_per_mol": -6.7, "centre": "Si1", "centre's_charge": 0.29, "centre's_neighbours": [{"atoms": "Si1–Si2", "group": "SiH₃(O), which leaves", "length_ang": 2.473, "bond_order": 0.69, "charge": 0.68}, {"atoms": "Si1–O3", "group": "O(O)(Si)", "length_ang": 2.532, "bond_order": 0.17, "charge": -0.6, "hydrogen_bonds_accepted": 0, "angle_from_the_leaving_atom": 41}, {"atoms": "Si1–H6", "group": "H", "length_ang": 1.497, "bond_order": 0.96, "charge": -0.16, "angle_from_the_leaving_atom": 112}, {"atoms": "Si1–H7", "group": "H", "length_ang": 1.502, "bond_order": 0.93, "charge": -0.17, "angle_from_the_leaving_atom": 105}, {"atoms": "Si1–H8", "group": "H", "length_ang": 1.495, "bond_order": 0.95, "charge": -0.16, "angle_from_the_leaving_atom": 123}], "other_changing_bonds": [{"atoms": "O3–O4", "length_ang": 1.609, "bond_order": 0.82}]}, {"point": "the products' complex", "molecules": "SiH₄O + SiH₃O⁻ + H₂O", "free_energy_at_25_C_kJ_per_mol": {"ωB97M-V": -507.8, "PBE0-D3(BJ)": -486.7, "r²SCAN-D4": -503.8, "LC-ωPBE-D3(BJ)": -495.1, "CCSD(T)": -515.5, "ωB97M-V in C-PCM": -522.4}, "energy_without_thermal_terms_by_ωB97M-V_kJ_per_mol": -558.5, "centre": "Si1", "centre's_charge": 1.03, "centre's_neighbours": [{"atoms": "Si1–Si2", "group": "SiH₃(O), which leaves", "length_ang": 4.652, "bond_order": 0, "charge": 1.02}, {"atoms": "Si1–O4", "group": "OH", "length_ang": 1.639, "bond_order": 0.81, "charge": -0.98, "hydrogen_bonds_accepted": 0}, {"atoms": "Si1–H6", "group": "H", "length_ang": 1.489, "bond_order": 0.89, "charge": -0.21}, {"atoms": "Si1–H7", "group": "H", "length_ang": 1.489, "bond_order": 0.9, "charge": -0.2}, {"atoms": "Si1–H8", "group": "H", "length_ang": 1.485, "bond_order": 0.92, "charge": -0.18}]}], "barrier": {"at_25_C_kJ_per_mol": {"ωB97M-V": 37.7, "PBE0-D3(BJ)": 29.8, "r²SCAN-D4": 24.8, "LC-ωPBE-D3(BJ)": 60.9, "CCSD(T)": 30.8, "ωB97M-V in C-PCM": 27.7}, "range_over_the_methods_kJ_per_mol": 36.1, "that_range_as_percent_of_ωB97M-V's_barrier": 96, "by_ωB97M-V_it_runs": "from the separate reactants to saddle 2", "its_parts_by_ωB97M-V_kJ_per_mol": {"energy_in_a_vacuum": -120.7, "the_continuum": 114.0, "zero_point_energy": 3.5, "thermal_enthalpy": 0.9, "minus_T_times_entropy": 40.0}, "the_same_rise_by_the_structures'_B3LYP-D4_kJ_per_mol": 44.5}, "rates": [{"celsius": 25, "barrier_by_ωB97M-V_kJ_per_mol": 37.7, "log10_of_the_rate_per_second_with_1_mol_per_L_of_etchant": {"ωB97M-V": 6.2, "PBE0-D3(BJ)": 7.6, "r²SCAN-D4": 8.4, "LC-ωPBE-D3(BJ)": 2.1, "CCSD(T)": 7.4, "ωB97M-V in C-PCM": 7.9}, "log10_of_the_dilute_rate_constant_from_the_separate_reactants_by_ωB97M-V_L_per_mol_s": 6.2}, {"celsius": 80, "barrier_by_ωB97M-V_kJ_per_mol": 45.5, "log10_of_the_rate_per_second_with_1_mol_per_L_of_etchant": {"ωB97M-V": 6.1, "PBE0-D3(BJ)": 7.3, "r²SCAN-D4": 8.1, "LC-ωPBE-D3(BJ)": 2.7, "CCSD(T)": 7.2, "ωB97M-V in C-PCM": 8.7}}], "another_path": {"mechanism": "oxidation in several steps", "points": ["the reactants' complex", {"point": "saddle 3", "what": "Between the two ends of its descents, Si1–O3 forms.", "unstable_mode_per_cm": "46i", "that_mode_mostly_changes": ["Si1–O3"], "free_energy_at_25_C_kJ_per_mol": {"ωB97M-V": 28.4, "PBE0-D3(BJ)": 31.3, "r²SCAN-D4": 26.5, "LC-ωPBE-D3(BJ)": 34.0, "CCSD(T)": 32.4, "ωB97M-V in C-PCM": 19.1}, "energy_without_thermal_terms_by_ωB97M-V_kJ_per_mol": -22.9, "centre": "Si1", "centre's_charge": 0.43, "centre's_neighbours": [{"atoms": "Si1–Si2", "group": "SiH₃, which leaves", "length_ang": 2.332, "bond_order": 1.0, "charge": 0.39}, {"atoms": "Si1–O3", "group": "O(O)", "length_ang": 2.51, "bond_order": 0.11, "charge": -0.61, "hydrogen_bonds_accepted": 1, "angle_from_the_leaving_atom": 72}, {"atoms": "Si1–H6", "group": "H", "length_ang": 1.49, "bond_order": 0.93, "charge": -0.16, "angle_from_the_leaving_atom": 115}, {"atoms": "Si1–H7", "group": "H", "length_ang": 1.484, "bond_order": 0.95, "charge": -0.14, "angle_from_the_leaving_atom": 114}, {"atoms": "Si1–H8", "group": "H", "length_ang": 1.509, "bond_order": 0.89, "charge": -0.2, "angle_from_the_leaving_atom": 108}]}, {"point": "intermediate 2", "what": "an adduct", "molecules": "Si₂H₇O₂⁻ + H₂O", "free_energy_at_25_C_kJ_per_mol": {"ωB97M-V": 8.6, "PBE0-D3(BJ)": 10.9, "r²SCAN-D4": 5.7, "LC-ωPBE-D3(BJ)": 15.4, "CCSD(T)": 11.9, "ωB97M-V in C-PCM": -7.1}, "energy_without_thermal_terms_by_ωB97M-V_kJ_per_mol": -41.6, "centre": "Si1", "centre's_charge": 0.53, "centre's_neighbours": [{"atoms": "Si1–Si2", "group": "SiH₃, which leaves", "length_ang": 2.351, "bond_order": 0.97, "charge": 0.32}, {"atoms": "Si1–O3", "group": "O(O)", "length_ang": 1.937, "bond_order": 0.34, "charge": -0.57, "hydrogen_bonds_accepted": 1, "angle_from_the_leaving_atom": 94}, {"atoms": "Si1–H6", "group": "H", "length_ang": 1.503, "bond_order": 0.88, "charge": -0.19, "angle_from_the_leaving_atom": 120}, {"atoms": "Si1–H7", "group": "H", "length_ang": 1.566, "bond_order": 0.78, "charge": -0.29, "angle_from_the_leaving_atom": 90}, {"atoms": "Si1–H8", "group": "H", "length_ang": 1.5, "bond_order": 0.9, "charge": -0.19, "angle_from_the_leaving_atom": 117}]}, {"point": "saddle 4", "what": "Between the two ends of its descents, Si2–O3 forms, Si1–Si2 breaks and O3–O4 breaks.", "unstable_mode_per_cm": "548i", "that_mode_mostly_changes": ["O3–O4", "Si2–O3"], "free_energy_at_25_C_kJ_per_mol": {"ωB97M-V": 45.1, "PBE0-D3(BJ)": 35.1, "r²SCAN-D4": 2.1, "LC-ωPBE-D3(BJ)": 73.0, "CCSD(T)": 32.3, "ωB97M-V in C-PCM": 28.9}, "energy_without_thermal_terms_by_ωB97M-V_kJ_per_mol": 1.8, "centre": "Si1", "centre's_charge": 0.68, "centre's_neighbours": [{"atoms": "Si1–Si2", "group": "SiH₃, which leaves", "length_ang": 2.469, "bond_order": 0.68, "charge": 0.32}, {"atoms": "Si1–O3", "group": "O(O)", "length_ang": 1.773, "bond_order": 0.5, "charge": -0.61, "hydrogen_bonds_accepted": 1, "angle_from_the_leaving_atom": 70}, {"atoms": "Si1–H6", "group": "H", "length_ang": 1.546, "bond_order": 0.78, "charge": -0.25, "angle_from_the_leaving_atom": 84}, {"atoms": "Si1–H7", "group": "H", "length_ang": 1.499, "bond_order": 0.9, "charge": -0.2, "angle_from_the_leaving_atom": 126}, {"atoms": "Si1–H8", "group": "H", "length_ang": 1.496, "bond_order": 0.91, "charge": -0.2, "angle_from_the_leaving_atom": 122}], "other_changing_bonds": [{"atoms": "Si2–O3", "length_ang": 2.5, "bond_order": 0.21}, {"atoms": "O3–O4", "length_ang": 1.679, "bond_order": 0.75}], "other_imaginary_modes_counted_as_real_per_cm": ["38i"]}, "the products' complex"], "barrier_at_25_C_kJ_per_mol": {"ωB97M-V": 45.1, "PBE0-D3(BJ)": 35.1, "r²SCAN-D4": 26.5, "LC-ωPBE-D3(BJ)": 73.0, "CCSD(T)": 32.4, "ωB97M-V in C-PCM": 36.1}}, "net_reaction": {"about": "That bond's reaction with the neutral reagent, between separate molecules in the continuum with no explicit water, each at 1 mol/L but for water, which is pure. The path's own products may differ from these, as by taking up water. Against eight measured equilibria, ωB97M-V's net reactions are 28 kJ/mol (109%) too favourable for the four in which HF replaces a borate's OH, and 6 (47%) off on average for the rest.", "smiles": "OO + [SiH3][SiH3] >> O + [SiH3]O[SiH3]", "free_energy_at_25_C_kJ_per_mol": {"ωB97M-V": -502.7, "PBE0-D3(BJ)": -475.6, "r²SCAN-D4": -489.2, "LC-ωPBE-D3(BJ)": -490.9, "CCSD(T)": -512.1, "ωB97M-V in C-PCM": -504.9}, "energy_without_thermal_terms_by_ωB97M-V_kJ_per_mol": -517.6}, "starts_in_the_search": 10082, "series": ["Si–SiH₃, with H or SiH₃ on the centre, in which what changes is the number of SiH₃ groups on the centre", "Si–SiH₃, with H or OH on the centre, in which what changes is the number of OH groups on the centre", "Si–SiH₃, with H or F on the centre, in which what changes is the number of F groups on the centre", "MH₃–M′H₃, in which what changes is the elements M and M′", "Si–SiH₃, with H or NH₂ on the centre, in which what changes is the number of NH₂ groups on the centre", "SiH₃–SiH₃ with each etchant"], "structures_ang": {"the separate cluster": ["Si 0.959 0.636 -0.232", "Si -0.959 -0.636 0.233", "H 0.786 1.385 -1.506", "H 1.211 1.614 0.860", "H 2.148 -0.247 -0.360", "H -1.225 -1.594 -0.873", "H -0.777 -1.407 1.492", "H -2.143 0.249 0.387"], "the reactants' complex": ["Si -1.771 -0.280 -1.046", "Si -0.607 1.395 0.083", "O 0.612 -1.020 0.069", "O 0.414 -1.573 1.410", "O 2.993 -0.042 0.192", "H -3.047 0.265 -1.619", "H -2.193 -1.387 -0.151", "H -1.021 -0.805 -2.215", "H -1.405 2.666 0.116", "H -0.371 1.073 1.518", "H 0.665 1.758 -0.589", "H 0.093 -0.805 1.917", "H 3.589 -0.804 0.180", "H 2.050 -0.441 0.137"], "saddle 1": ["Si 0.724 0.690 -1.928", "Si 0.991 -0.788 -0.145", "O -2.173 -0.080 0.021", "O -0.952 0.643 0.374", "O -0.976 0.553 2.964", "H -0.607 0.541 -2.572", "H 1.733 0.473 -3.013", "H 0.893 2.103 -1.494", "H -0.112 -1.774 0.035", "H 1.438 -0.153 1.121", "H 2.154 -1.692 -0.484", "H -0.947 0.579 1.944", "H -0.298 -0.092 3.212", "H -1.866 -1.004 -0.037"], "intermediate 1": ["Si -0.271 1.665 0.297", "Si 1.376 0.114 -0.342", "O 0.264 -1.434 0.010", "O -0.100 -1.540 1.417", "O -2.123 -1.411 -1.236", "H -1.577 1.139 0.794", "H 0.250 2.575 1.363", "H -0.596 2.556 -0.858", "H 2.323 1.289 -0.761", "H 1.350 -0.489 -1.719", "H 2.305 -0.381 0.728", "H 0.708 -1.903 1.819", "H -1.244 -1.406 -0.767", "H -2.665 -0.775 -0.745"], "saddle 2": ["Si -1.598 -0.948 -1.352", "Si -0.857 0.382 0.597", "O 0.383 -0.820 0.219", "O 1.703 -0.821 1.140", "O 3.008 1.249 -0.114", "H -2.210 -2.254 -0.951", "H -2.730 -0.170 -1.959", "H -0.693 -1.266 -2.498", "H -2.330 0.628 0.937", "H -0.380 0.459 2.044", "H -0.454 1.693 -0.005", "H 1.317 -0.491 1.975", "H 2.544 0.513 0.355", "H 2.297 1.847 -0.389"], "the products' complex": ["Si -1.192 -0.182 2.088", "Si 1.106 1.216 -1.708", "O 1.205 0.110 -0.543", "O 0.242 0.537 1.751", "O 0.091 -2.260 -0.856", "H -1.040 -1.631 2.396", "H -2.150 -0.061 0.955", "H -1.772 0.485 3.282", "H 0.410 0.703 -2.932", "H 0.349 2.437 -1.285", "H 2.442 1.705 -2.174", "H 0.651 0.375 0.808", "H -0.848 -2.085 -1.018", "H 0.507 -1.350 -0.763"], "saddle 3": ["Si 0.583 1.215 0.443", "Si -0.798 1.442 -1.422", "O -0.292 -1.058 -0.161", "O -1.423 -1.360 0.715", "O 1.599 -2.520 0.833", "H -0.108 0.767 1.685", "H 1.847 0.484 0.179", "H 1.064 2.593 0.830", "H -2.186 0.993 -1.142", "H -0.269 0.686 -2.588", "H -0.911 2.864 -1.877", "H -1.312 -0.717 1.440", "H 1.355 -3.435 0.636", "H 0.850 -1.954 0.428"], "intermediate 2": ["Si -0.993 -0.437 -0.916", "Si 0.836 1.032 -1.069", "O -0.840 -0.654 1.002", "O -1.048 0.600 1.713", "O 1.596 -1.442 1.840", "H -0.770 -1.923 -0.855", "H -1.141 -0.417 -2.475", "H -2.344 0.173 -0.683", "H 1.876 0.447 -1.969", "H 0.425 2.313 -1.720", "H 1.544 1.408 0.190", "H -2.015 0.702 1.689", "H 2.172 -0.671 1.730", "H 0.703 -1.134 1.524"], "saddle 4": ["Si 1.199 0.499 0.354", "Si -0.179 0.769 -1.677", "O -0.512 0.247 0.745", "O -0.873 -0.078 2.352", "O -1.410 -2.269 0.014", "H 2.361 0.887 -0.589", "H 1.464 1.546 1.393", "H 1.734 -0.832 0.780", "H 0.504 -0.072 -2.711", "H -1.638 0.521 -1.842", "H 0.051 2.190 -2.085", "H -0.894 0.841 2.668", "H -0.722 -2.875 0.324", "H -1.084 -1.375 0.275"]}, "run_times": ["search by a learned potential (OrbMol-v2) plus a model of solvation (14 atoms): 808 s on 16 vCPUs (AMD EPYC).", "convergence of saddles, with the descents to their ends, by B3LYP-D4 in C-PCM water, in PySCF, 4 runs (14 atoms): 172 to 345 s each on 4 vCPUs (AMD EPYC, Intel Xeon).", "relaxation of the lowest candidates by B3LYP-D4 in C-PCM water, in PySCF, 10 runs (3 to 14 atoms): 16 to 186 s each on 4 vCPUs (AMD EPYC, Intel Xeon).", "vibrations by B3LYP-D4 in C-PCM water, in PySCF, 13 runs (3 to 14 atoms): 7 to 362 s each on 4 vCPUs (AMD EPYC, Intel Xeon).", "search by a learned potential (OrbMol-v2) plus a model of solvation, 5 runs (3 to 9 atoms): 10 to 418 s each on 4 vCPUs (AMD EPYC, Intel Xeon).", "def2-TZVPD single points in PySCF, in four functionals in SMD water, and in ωB97M-V also in C-PCM and a vacuum, 13 runs (3 to 14 atoms): 18 to 252 s each on 4 vCPUs (AMD EPYC, Intel Xeon)."]}